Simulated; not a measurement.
{"property": "adsorption energy", "adsorbate": "SO2", "adsorbate_name": "sulfur dioxide", "adsorbate_formula": "O2S", "surface": "bare NiSi(010), in the setting Pnma, whose b is the shortest axis", "series": ["Adsorption of SO2 on bare silicides and aluminides, changing the compound"], "definition": "The energy of the slab with one adsorbate, less those of the relaxed clean slab and the free adsorbate, so that a negative one means binding. It has no zero-point, thermal or spin–orbit term.", "method": "Plane-wave PAW DFT, with a dipole correction and Gaussian smearing of 0.2 eV, extrapolated to none. r²SCAN+rVV10 relaxed the slabs at a cutoff of 570 eV with a shifted 2×2 mesh, and their energies are single points with a shifted 3×3 mesh. rev-vdW-DF2 and vdW-DF2 each relaxed the lowest structure and its references again, with no search of its own (so a looser form may be lower in it) and with the slab scaled to its own lattice, at 510 eV (570 for vdW-DF2). The free adsorbate is in a box, at Γ with 0.01 eV of smearing. The DFT code's cutoffs are the middle of a smooth edge, and its single points have its search for lower electronic states. The slab's runs have no spin.", "slab": "The slab was cut from the bulk crystal, with 5 atomic layers. The lowest 2 are held at the bulk's places. Its cell has 40 Ni and 40 Si, and one adsorbate on one side, which is 0.89 per nm².", "search": "The learned potential PET-MAD with D3 and another learned potential proposed poses from 208 starts and 24 further moves. DFT took a few steps in 9 trials, and went on to relax 3. The search was for the whole molecule, and didn't look for its reactions, whose products may lie much lower. Starts were put in contact, so a barrier may lie between the gas and a structure here.", "known_errors": "This sort of face wasn't checked against measurements. On others r²SCAN+rVV10 mostly bound small adsorbates too strongly, with mean errors of 23% for atoms, radicals and CO on bare metals, 31% for other molecules there and 41% on bare conducting compounds. Against the RPA on its own structures, on Cu, Ru, Mo and TiN, r²SCAN+rVV10 bound molecules more strongly by 0.42 eV on average (44%, in 38 cases), and atoms and radicals by 0.45 eV (12%, in 17). rev-vdW-DF2 did so by 21% and 13%. In 70 random cases, two searches that were at least as thorough as this one differed by over 0.05 eV in five (by up to 1.2 eV, or about 50%), and in a sixth only one of them found a minimum with the molecule whole. So a lower structure is missed in a few per cent or more. In 25 cases, 1.3 to 2 times the area moved the energy by 0.02 eV on average (1%), and 0.19 at most. On ten metallic faces two more held layers moved CO's and O's energies by 0.06 eV on average (2%), and by 0.13 at most.", "notes": ["This five-layer slab takes a (1×2) distortion of up to 0.5 Å, which is calculated and not a measured one, and an adsorbate can change it.", "The energies here count from a higher, metastable form."], "doubts": ["Some of these results are doubtful; see the notes after them."], "adsorption_energy_eV": {"r²SCAN+rVV10": -3.43, "rev-vdW-DF2": -3.03, "vdW-DF2": -2.36}, "agreement": "The 3 functionals agree on the sign. They span 1.07 eV, or 31% of r²SCAN+rVV10's value.", "log10_of_the_desorption_rate_per_s": {"about": "Only an estimate, which takes the binding energy for the barrier. Its prefactor of 1e16 per second is assumed, and could be off by two or three powers of ten. Each 0.1 eV of error in the energy is about another, and r²SCAN+rVV10 mostly binds too strongly, so the true rate is probably higher, and may lie outside the range. A reaction may come first.", "150 °C": {"r²SCAN+rVV10": -25, "range_over_the_functionals": [-25, -12]}, "300 °C": {"r²SCAN+rVV10": -14, "range_over_the_functionals": [-14, -5]}}, "in_r²SCAN+rVV10": {"geometry": {"about": "A bond here is a distance within 0.4 Å of the sum of two covalent radii, or 0.3 Å with H.", "binding": "2 of its O are each bonded to 1 Si of the surface; its S is bonded to 1 Ni of the surface.", "bonds_to_the_surface": {"adsorbate O (which had bonds to 1 S) to surface Si": {"ang": [1.72, 1.73], "bond_index_ICOBI": [0.66, 0.64]}, "adsorbate S (which had bonds to 2 O) to surface Ni": {"ang": [2.31], "bond_index_ICOBI": [0.35]}}, "height_of_its_lowest_O_over_the_outermost_Ni_and_Si_ang": 1.53, "its_most_changed_bonds_free_and_adsorbed_ang": {"S–O": [[1.437, 1.626], [1.437, 1.624]]}, "angles_free_and_adsorbed_deg": {"at its bonded S": [[119.1], [100.1]]}, "largest_move_in_the_slab_but_for_H_ang": {"Ni": 0.31}, "shortest_distance_to_its_periodic_images_ang": 8.22}, "parts_of_the_energy_eV": {"straining_the_slab": 0.42, "straining_the_adsorbate": 1.87, "joining_the_two_in_those_shapes": -5.72}, "rVV10's_term_within_the_whole_eV": -0.29, "bader_charges_e": {"net_on_the_adsorbate's_atoms": -1.55, "at_its_closest_bonds_before_and_after": {"adsorbate O (which had bonds to 1 S)": [-1.23, -1.42], "surface Si": [0.27, 0.96], "adsorbate S (which had bonds to 2 O)": [2.46, 1.27], "surface Ni": [-0.53, -0.3]}}, "dipole_of_the_free_adsorbate_debye": 1.56, "work_function_clean_and_covered_eV": [4.81, 4.9], "d_band_centre_of_the_clean_site_from_the_fermi_level_eV": {"Ni": -1.97}, "vibrations": {"about": "Harmonic and unscaled. The slab is fixed but for atoms bonded to the adsorbate (unless 6.5 or more times as heavy as their partner), so some modes are partly the slab's. The zero-point change is with all of it fixed. The adsorbed list has only modes with over 12% of their kinetic energy on the adsorbate. Modes against the surface are rough, and those under 100 cm⁻¹ aren't listed.", "free_per_cm": [1369, 1166, 519], "adsorbed_per_cm": [757, 694, 634, 611, 446, 361, 326, 291, 260, 227, 213, 200, 181, 171, 143, 132], "change_of_zero_point_energy_on_adsorption_eV": 0.04}, "other_relaxed_structures": [{"binding": "2 of its O are each bonded to 1 Si of the surface; its S is bonded to 1 Ni of the surface.", "closest_bonds": ["adsorbate O (which had bonds to 1 S) to surface Si, 1.72 Å", "adsorbate O (which had bonds to 1 S) to surface Si, 1.72 Å"], "energy_from_the_same_zero_eV": -3.38}, {"binding": "1 of its O is bonded to 1 Si of the surface; 1 of its O is bonded to 1 Ni of the surface; its S is bonded to 1 Si of the surface.", "closest_bonds": ["adsorbate O (which had bonds to 1 S) to surface Si, 1.71 Å", "adsorbate O (which had bonds to 1 S) to surface Ni, 2.01 Å"], "energy_from_the_same_zero_eV": -2.9}], "structure": {"about": "In Å, from the slab's nearest atom, with z along the outward normal.", "cell_ang": [[10.179, 0.0, 0.0], [0.0, 11.095, 0.0], [0.0, 0.0, 24.0]], "adsorbate": ["O -1.74 2.25 1.55", "S -0.14 2.40 1.74", "O 0.33 0.87 1.44"], "nearest_atoms_of_the_slab": ["Si 0.00 0.00 0.00", "Si -2.48 2.58 0.02", "Ni 0.71 3.78 0.11", "Ni -1.70 4.80 -0.22", "Ni 0.98 1.54 -1.61", "Si 2.57 2.58 -0.13", "Ni -1.56 0.94 -1.49", "Si -0.67 3.14 -1.57", "Ni -4.22 4.01 -0.07", "Ni -1.69 -1.52 -0.10", "Ni 0.86 -2.20 -0.19", "Si 1.87 -0.65 -1.52", "Ni -4.10 1.52 -1.38"]}}, "as_the_other_functionals_relaxed_it": {"rev-vdW-DF2": {"lattice_longer_by_percent": 0.9, "bond_from_its_O_to_Si_ang": 1.73, "clean_slab's_largest_move_from_r²SCAN+rVV10's_scaled_one_ang": 0.5}, "vdW-DF2": {"lattice_longer_by_percent": 4.0, "bond_from_its_O_to_Si_ang": 1.74, "clean_slab's_largest_move_from_r²SCAN+rVV10's_scaled_one_ang": 0.5}}, "orbital_levels_from_the_vacuum_eV": {"about": "An empty level within 1.2 eV of the vacuum is left out.", "r²SCAN+rVV10": {"free_adsorbate": {"highest_filled": -8.32, "lowest_empty": -4.34}}}, "notes_on_the_results": {"doubts": ["In rev-vdW-DF2 an atom of the slab far from the adsorbate moved by 0.4 Å, so that value may depend on the size of the cell, and compare two forms of the slab."]}, "runs_below": "They are those on the slab with its adsorbate, and any that ran out of memory. The references' had like inputs, and are left out with their warnings. The first steps were stopped after six on purpose, which the DFT code can call a failure.", "run_times": ["relaxations with a learned potential, and not DFT (83 atoms): 30 s on one shared H100.", "search for poses with the learned potential PET-MAD-S 1.6.0 and D3 (83 atoms): 493 s on 16 vCPUs (AMD EPYC).", "r²SCAN+rVV10 first steps from several poses in the DFT code, 3 runs (83 atoms): 244 to 779 s each on 8 vCPUs (AMD EPYC, Intel Xeon).", "r²SCAN+rVV10 relaxation (83 atoms): 337 s on 8 vCPUs (Intel Xeon).", "r²SCAN+rVV10 forces at displaced structures, for vibrations, in the DFT code, 2 runs (83 atoms): 1,936 to 6,190 s each on 8 vCPUs (AMD EPYC, Intel Xeon).", "r²SCAN+rVV10 single point, 4 runs (83 atoms): 549 to 646 s each on 8 vCPUs (AMD EPYC, Intel Xeon).", "rev-vdW-DF2 relaxation (83 atoms): 124 s on 8 vCPUs (AMD EPYC).", "rev-vdW-DF2 single point (83 atoms): 80 s on 8 vCPUs (AMD EPYC).", "vdW-DF2 relaxation (83 atoms): 220 s on 8 vCPUs (Intel Xeon).", "vdW-DF2 single point (83 atoms): 105 s on 8 vCPUs (AMD EPYC)."]}